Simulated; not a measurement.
{"molecule": "RhFCl2", "what": "The cross section and rate for the ionisation of dichlorofluororhodium by electrons, with its polarisability, in the gas", "formula": "Cl2FRh", "about": "Each species is calculated as one molecule in vacuum, in its lowest form found. Molecules are chosen to fill series, and some have never been made.", "series": ["The ions of MFCl2, in the gas", "The ions of RhCl2X, in the gas", "The ions of RhF₃₋ₙClₙ, in the gas", "The ions of RhFClₙ, in the gas"], "method": {"structure": "The lowest form found of the neutral, a triplet, from starts that the learned potential OrbMol-v2 proposed. It was relaxed in ωB97X-D3(BJ), in PySCF.", "cross_section": "The binary-encounter-Bethe (BEB) model of Kim and Rudd (Phys. Rev. A 50, 3954), a formula with no fitted constant, on the binding and kinetic energies of Hartree–Fock orbitals from PySCF 2.15.1. Those are in def2-TZVP. The level with the largest share (35%) of the orbital that ωB97X-D3(BJ)'s ion lacks is moved to ωB97M-V's vertical ionisation energy, as is any that lies above that, and the others keep Hartree–Fock's energies, which are often too deep. The rates depend strongly on those levels, so they're rougher than the peak. It's the total over all the ions that a collision gives, but leaves out excitation followed by autoionisation. Orbitals of like energies are listed together. Atoms beyond Ne have that basis uncontracted, and SBKJC core potentials, after Huo and Kim (Chem. Phys. Lett. 319, 576). Ionisation from those cores is left out.", "on_G₀W₀'s_levels": "The same sum, on ωB97X-D3(BJ)'s orbitals in that basis, with their binding energies from PySCF's G₀W₀ (density-fitted, by analytic continuation), and with no level moved. Each estimates a band of the photoelectron spectrum, without spin–orbit coupling, though beyond about 20 eV a real band often breaks up into satellites. Levels that DFT puts deeper than 40 eV only keep DFT's energies, and are marked so. A level's make-up is Löwdin's, in the free atoms' orbitals. Each spin has levels of its own, which only roughly stand for the ion's multiplets.", "dipole_and_polarisability": "ωB97M-V without its VV10 term, in PySCF, with all electrons in x2c-TZVPPall and diffuse functions. The polarisability is the electronic part alone, from the dipole in small static fields."}, "checks_against_measurements": ["On 1 measured peak cross section of a transition metal's compound, BEB on Hartree–Fock's levels is off by 0.30 Å² (2.0%), but that is too few to judge. BEB on G₀W₀'s levels is off by 9.7%.", "The rates, and the cross sections away from the peak, aren't checked.", "On 23 measured first photoelectron bands of transition metals' compounds (mostly closed shells), G₀W₀ is off by a mean of 0.25 eV (2.6%) and at most 0.7 eV, which passes the limit of 5% that was set beforehand. Their deeper levels aren't checked.", "On 16 measured polarisabilities (of hydrides, halides, three metallocenes and OsO4), ωB97M-V is off by a mean of 0.31 Å³ (3.6%), which passes the limit of 6% that was set beforehand, as do its trends. It had no case like this one, so this counts as unchecked."], "vertical_ionisation_energy_eV": {"ωB97M-V": 10.73, "PBE0-D3(BJ)": 10.44, "r²SCAN-D4": 10.07, "B2GP-PLYP-D3(BJ)": 10.55, "CCSD(T)": 10.5}, "Hartree–Fock_orbitals_[binding_eV,kinetic_eV,electrons]": [[12.5, 39.3, 1], [12.7, 30.6, 2], [12.7, 35.1, 2, "moved to the ionisation energy"], [12.9, 30.5, 1], [13.2, 34.2, 1], [13.4, 25.9, 1], [13.6, 33.0, 1], [14.6, 32.6, 1], [14.9, 48.9, 1], [15.2, 40.3, 1], [16.0, 67.0, 2], [16.4, 81.4, 2], [17.7, 70.9, 2], [18.1, 74.0, 2], [18.5, 71.1, 1], [19.2, 69.6, 1], [19.8, 75.3, 1], [20.7, 76.3, 1], [29.8, 16.4, 3], [30.2, 15.7, 1], [41.8, 105.8, 2], [67.0, 65.7, 3], [72.0, 65.6, 3], [105.2, 43.7, 1], [109.2, 43.5, 1], [714.7, 1013.4, 2]], "BEB_cross_section_Å²": {"12 eV": 0.134, "15 eV": 0.967, "20 eV": 3.16, "30 eV": 6.63, "50 eV": 9.79, "70 eV": 10.7, "100 eV": 10.7, "200 eV": 8.93, "500 eV": 5.47, "1000 eV": 3.38}, "its_peak": {"eV": 84, "Å²": 10.8}, "BEB_rate_coefficient_for_Maxwellian_electrons_m³_per_s": {"kT = 2 eV": {"value": 1.4e-16, "with_the_methods'_highest_and_lowest_ionisation_energies": [1.4e-16, 1.7e-16]}, "kT = 3 eV": {"value": 1.4e-15, "with_the_methods'_highest_and_lowest_ionisation_energies": [1.4e-15, 1.6e-15]}, "kT = 5 eV": {"value": 1.1e-14, "with_the_methods'_highest_and_lowest_ionisation_energies": [1.1e-14, 1.2e-14]}, "kT = 10 eV": {"value": 6.5e-14, "with_the_methods'_highest_and_lowest_ionisation_energies": [6.5e-14, 6.8e-14]}}, "on_G₀W₀'s_levels": {"G₀W₀_levels_[binding_eV,kinetic_eV,electrons,make-up]": [[10.7, 52.8, 1, "58% Cl 3p, 39% Rh 4d"], [10.8, 58.0, 1, "61% Rh 4d, 27% Cl 3p"], [11.2, 44.3, 1, "72% Cl 3p, 27% Rh 4d"], [11.2, 52.9, 1, "65% Cl 3p, 28% Rh 4d"], [11.7, 28.5, 1, "93% Cl 3p"], [11.7, 58.5, 1, "55% Cl 3p, 32% Rh 4d"], [11.7, 59.6, 1, "58% Rh 4d, 26% Cl 3p"], [12.2, 31.7, 1, "90% Cl 3p"], [12.7, 30.1, 1, "82% Cl 3p"], [13.1, 50.1, 1, "55% Rh 4d, 41% Cl 3p"], [13.2, 38.1, 1, "71% Cl 3p, 21% F 2p"], [13.7, 53.8, 2, "49% Cl 3p, 32% F 2p"], [13.8, 43.5, 1, "67% Cl 3p, 25% F 2p"], [13.9, 61.6, 1, "59% Rh 4d, 26% Cl 3p"], [14.2, 40.4, 1, "60% Cl 3p, 32% Rh 4d"], [14.2, 66.6, 1, "55% F 2p, 30% Cl 3p"], [14.5, 47.4, 1, "48% Cl 3p, 45% Rh 4d"], [14.8, 75.1, 1, "76% F 2p, 20% Rh 4d"], [15.1, 66.0, 1, "57% F 2p, 29% Rh 4d"], [15.9, 73.3, 1, "49% F 2p, 46% Rh 4d"], [16.3, 64.3, 1, "51% Rh 4d, 31% F 2p"], [16.4, 71.3, 1, "55% F 2p, 26% Rh 4d"], [17.0, 74.9, 1, "53% F 2p, 34% Rh 4d"], [25.3, 16.5, 3, "92% Cl 3s"], [25.8, 16.3, 1, "91% Cl 3s"], [35.8, 107.6, 2, "93% F 2s"], [59.2, 65.7, 2, "100% Rh 4p", "DFT's"], [60.4, 65.7, 3, "99% Rh 4p", "DFT's"], [62.2, 65.6, 1, "99% Rh 4p", "DFT's"], [93.7, 44.1, 2, "99% Rh 4s", "DFT's"], [674.0, 1012.9, 2, "100% F 1s", "DFT's"]], "BEB_cross_section_Å²": {"12 eV": 0.195, "15 eV": 1.48, "20 eV": 4.35, "30 eV": 8.35, "50 eV": 11.8, "70 eV": 12.8, "100 eV": 12.7, "200 eV": 10.5, "500 eV": 6.39, "1000 eV": 3.92}, "its_peak": {"eV": 82, "Å²": 12.9}, "BEB_rate_coefficient_for_Maxwellian_electrons_m³_per_s": {"kT = 2 eV": 2e-16, "kT = 3 eV": 2e-15, "kT = 5 eV": 1.5e-14, "kT = 10 eV": 8.3e-14}, "agreement": "Its first level, at 10.70 eV, is within 1% of ωB97M-V's vertical ionisation energy without its spin–orbit shift. Its peak is 19% above that on Hartree–Fock's levels, and its rate at kT = 3 eV is 42% above theirs."}, "in_ωB97M-V": {"dipole_moment_D": 1.56, "mean_polarisability_Å³": 10.2}, "atoms_in_ωB97X-D3(BJ)_Å": "Rh 0.000 0.000 0.000; F -1.635 -0.603 0.566; Cl 1.193 -0.102 1.817; Cl 1.509 0.754 -1.352", "run_times": ["ωB97X-D3(BJ) relaxations of a neutral species, with its vibrations, and its single points in four functionals and with spin–orbit coupling, and its ions at that structure, its Hartree–Fock orbitals and its dipole in small fields, in PySCF (4 atoms): 1,194 s on 4 vCPUs (AMD EPYC).", "ωB97X-D3(BJ) single points of a neutral and its cation, with the neutral's Hartree–Fock orbitals and G0W0 levels, in PySCF (4 atoms): 48 s on 4 vCPUs (AMD EPYC)."]}